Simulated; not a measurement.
{"formula": "SrSnSe2", "space_group": "Pmn2_1", "property": "spin–orbit splittings at the band edges", "method": {"name": "r²SCAN with spin–orbit coupling", "program": "dft", "known_error": "In our tests on 11 semiconductors with no atom heavier than tellurium, r²SCAN's split-off energies were typically 5% under the measured ones (in Carrier and Wei, arXiv:cond-mat/0403409), while its gaps are usually too narrow, and its spin splittings have had only one test against measurement (Sakano et al., arXiv:1205.3005)."}, "notes": ["The bands, and so the gap, were made self-consistent with spin–orbit coupling, with no atom moved.", "Coordinates of k are in the reciprocal axes of the conventional cell."], "caution": "The crystal's structure or ground state is in some doubt; see the notes after the results.", "values": {"r²SCAN_gap_without_the_coupling_eV": 0.8, "r²SCAN_gap_with_the_coupling_eV": 0.73, "valence_top_at": "near k = (0.01, 0.5, 0.45)", "conduction_bottom_at": "near k = (0.02, 0.01, 0.45)", "valence_spin_splitting_meV": 20, "conduction_spin_splitting_meV": 91}, "structure": {"cell": {"a": 4.314, "b": 12.328, "c": 4.385}, "sites": [["Sr", "2a", 0, 0.1289, 0], ["Sn", "2a", 0, 0.6232, 0.0005], ["Se", "2a", 0, 0.3801, 0.9292], ["Se", "2a", 0, 0.8733, 0.0017]], "relaxed_in": "r²SCAN+rVV10", "starting_structure": "a calculated one from the Open Quantum Materials Database"}, "ground_state": {"method": "r²SCAN+rVV10", "program": "dft", "energy_above_hull_meV_per_atom": 42, "magnetic_order": "none"}, "notes_on_the_results": {"notes": ["Without the coupling, neither edge is a threefold level that lies clear of the other bands, so no split-off energy is given.", "Spins at the valence edge: the band's two branches lie 20 meV apart. The edge lies 0.069 Å⁻¹ from the zone-boundary point k = (0, 0.5, 0.5), where time reversal makes them meet, and 116 meV higher than the band there. That is more than the splitting, so the edge has been moved by something else, and no linear coefficient describes it.", "Spins at the conduction edge: the band's two branches lie 91 meV apart. The edge lies 0.078 Å⁻¹ from the zone-boundary point k = (0, 0, 0.5), where time reversal makes them meet, and 175 meV lower than the band there. That is more than the splitting, so the edge has been moved by something else, and no linear coefficient describes it.", "The remaining notes are on the crystal's structure and ground state.", "Another structure of this formula, one from Alexandria in space group Cm, lies 23 meV per atom below the crystal.", "At its size, the gap in r²SCAN+rVV10 is typically 20 to 40% too narrow, by our tests, and can be under half the real one."]}, "run_times": {"this_property": ["r²SCAN single point, 2 runs (8 atoms): 17 s (36 k-points) and 33 s (168 k-points) on 4 vCPUs (Intel Xeon).", "r²SCAN single point with band energies, 6 runs (8 atoms, 36 k-points): from 15 s (bands at 10 k-points) to 39 s (bands at 84 k-points) on 4 vCPUs (Intel Xeon), summing to 2.5 min.", "r²SCAN+SOC single point with band energies (8 atoms, 36 k-points, with a search for the band edges over many further k-points): 41 s on 16 vCPUs (AMD EPYC).", "Together these used 24 vCPU-minutes."]}}